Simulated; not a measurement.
{"formula": "RuTe2", "space_group": "Pa-3", "property": "Seebeck coefficient against doping and temperature", "of": {"carriers": "holes"}, "method": {"name": "Boltzmann equation at a constant relaxation time, on r²SCAN's bands with spin–orbit coupling", "program": "The DFT code and BoltzTraP2 26.3.1", "known_error": "In our tests on 18 doped crystals with gaps under 1 eV in r²SCAN, it missed 76 measured coefficients by 24 μV/K in the median, and nine in ten by under 100."}, "notes": ["BoltzTraP2 interpolated the bands from 116 k-points that symmetry leaves distinct, and misses further points near the edges by about 2 meV.", "The undoped values hang on the gap, and the coefficient above all on the assumption that electrons and holes have the same relaxation time.", "Each mass is that of one parabolic band with as many holes and the same conductivity or Seebeck coefficient. Those are of the holes alone, and count the undoped crystal's own among them.", "While one sign of carrier conducts, the coefficient depends on how the relaxation time changes with energy, and not on its length. The second set of values has scattering in proportion to the density of states, which in doped crystals missed measurements by more, nearly always falling short, and sometimes had the wrong sign.", "Doping only moves the Fermi level in the static crystal's bands, which is crude at 10²¹ per cm³. Phonon drag and polarons are left out, and whether the crystal can be so doped or so heated isn't calculated.", "The remaining notes are on the crystal's structure and ground state.", "A real form can lie above another if it is made at high pressure or temperature. DFT can also misrank two forms, as r²SCAN puts rutile above anatase, and hcp Co above bcc."], "caution": "Some of these results are doubtful; see the notes after them.", "structure": {"cell": {"a": 6.442}, "sites": [["Ru", "4a", 0, 0, 0], ["Te", "8c", 0.3734, 0.3734, 0.3734]], "relaxed_in": "r²SCAN", "starting_structure": "a measured one from the Crystallography Open Database"}, "values": {"net_doping_per_cm3": [1e+18, 1e+19, 1e+20, 1e+21], "seebeck_coefficient_microvolt_per_K": {"300 K": [379, 564, 373, 184], "600 K": [-153, -99, 348, 251], "900 K": [-118, -112, 14, 266]}, "seebeck_coefficient_with_scattering_by_density_of_states_microvolt_per_K": {"300 K": [-506, -57, 292, 133], "600 K": [-180, -209, -316, 74], "900 K": [-120, -126, -176, -227]}, "conductivity_over_relaxation_time_1e18_per_ohm_m_s": {"300 K": [0.018, 0.12, 1.2, 11], "600 K": [0.9, 0.69, 0.92, 7.6], "900 K": [3.2, 3.0, 2.2, 6.6]}, "undoped_seebeck_coefficient_microvolt_per_K": {"300 K": -297, "600 K": -157, "900 K": -119}, "undoped_seebeck_coefficient_with_scattering_by_density_of_states_microvolt_per_K": {"300 K": -395, "600 K": -177, "900 K": -119}, "undoped_conductivity_over_relaxation_time_1e18_per_ohm_m_s": {"300 K": 0.026, "600 K": 0.93, "900 K": 3.3}, "undoped_carriers_of_each_sign_per_cm3": {"300 K": 2.3e+17, "600 K": 9.8e+18, "900 K": 4e+19}, "fermi_level_below_the_valence_band_top_eV": {"300 K": [-0.17, -0.11, -0.05, 0.01], "600 K": [-0.29, -0.26, -0.17, -0.04], "900 K": [-0.37, -0.36, -0.28, -0.11]}, "conductivity_mass_in_electron_masses": {"300 K": [2.3, 2.3, 2.3, 2.7], "600 K": [3.5, 3.5, 3.5, 3.7], "900 K": [4.3, 4.3, 4.3, 4.4]}, "seebeck_mass_in_electron_masses": {"300 K": [8.4, 8.4, 8.4, 8.4], "600 K": [7.6, 7.6, 7.6, 7.4], "900 K": [6.7, 6.7, 6.7, 6.6]}, "highest_power_factor_over_relaxation_time_1e10_W_per_m_K2_s": {"300 K": 36, "600 K": 48, "900 K": 47}, "doping_at_that_power_factor_per_cm3": {"300 K": 1e+21, "600 K": 1e+21, "900 K": 1e+21}, "seebeck_coefficient_at_that_power_factor_microvolt_per_K": {"300 K": 184, "600 K": 251, "900 K": 266}, "gap_of_these_bands_eV": 0.28}, "ground_state": {"method": "r²SCAN", "program": "dft", "energy_above_hull_meV_per_atom": 11, "magnetic_order": "none"}, "notes_on_the_results": {"notes": ["The undoped crystal's own electrons and holes change the coefficient by 10 μV/K or more up to 10¹⁸ per cm³ at 300 K, up to 10²⁰ at 600 K and up to 10²¹ at 900 K, and the second set's often at heavier doping and lower temperature too. Those values, of which some even have their sign reversed, hang on the gap, and on giving electrons and holes the same relaxation time. r²SCAN usually makes a gap too narrow. HSE06 gives these bands a gap of 0.72 eV.", "The bands have a gap of 0.28 eV, against a gap of 0.30 eV without spin–orbit coupling.", "Within 0.3 eV of their top, the valence bands have maxima at a point near k = (0.38, 0, 0.37) (12 valleys), at a point near k = (0.35, 0, 0.03) (6 valleys, 0.02 eV lower), at a point near k = (0.33, 0, 0) (6 valleys, 0.08 eV lower), at a point near k = (0.42, 0, 0) (6 valleys, 0.16 eV lower) and further off at other points. Here k is in the reciprocal axes of the conventional cell. Valleys with a barrier of under 15 meV between them count as one.", "The highest power factor is sought among the dopings of 10¹⁷ to 10²¹ per cm³ that give the coefficient the carriers' own sign, and leave the Fermi level within 0.5 eV of the gap. At 300, 600 and 900 K it is still rising at one of those limits.", "The remaining notes are on the crystal's structure and ground state.", "The crystal lies 11 meV per atom above another structure of this formula, a measured one (COD 1528256) in space group Pnnm.", "In r²SCAN, a gap as narrow as this crystal's is often half the real one, or less."]}, "run_times": {"this_property": ["r²SCAN+SOC single point with band energies, 3 runs (12 atoms, 5×5×5 k-mesh): from 13 s (bands at 15 k-points) to 35 s (bands at 79 k-points) on 16 vCPUs (AMD EPYC), summing to 73 s.", "BoltzTraP2, band interpolation and Boltzmann transport (12 atoms, 14 bands, 116 irreducible k-points): 4 s on 4 vCPUs (Intel Xeon).", "BoltzTraP2, band interpolation and search for valleys (12 atoms, 14 bands, 116 irreducible k-points): 3 s on 4 vCPUs (Intel Xeon).", "Together these used 20 vCPU-minutes."]}}